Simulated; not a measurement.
{"material": "amorphous Al₅₉Ge₄₁ oxide", "nominal_atomic_percent": {"Al": 21.81, "Ge": 15.16, "O": 63.03}, "how_its_cells_were_made": "The learned potential PET-MAD-S 1.6 cooled 6 melts of about 100 atoms (starting temperature 3200 to 3600 K) at 71 to 79 K/ps, with its pressure corrected to DFT's, to 45% of their starting temperature, and then to 300 K in a few ps. VASP, in r²SCAN+rVV10 without spin, then relaxed each glass's atoms and volume at 0 K. Springs kept the hot anions from pairing. So fast a quench leaves more disorder than a real glass has, and the composition may really crystallise or unmix.", "cell": "Number 4 of 6. One cell's values scatter about the glass's.", "atoms_in_the_cell": {"Al": 22, "Ge": 15, "O": 63}, "structure": {"method": "A learned potential's quench, last relaxed in r²SCAN+rVV10 by our DFT code.", "cubic_cell_side_angstrom": 10.53, "positions_angstrom": {"Al": [[4.61, 6.69, 2.4], [5.62, 9.55, 10.03], [7.41, 1.36, 4.42], [0.77, 9.13, 8.99], [3.23, 9.02, 3.2], [1.93, 0.29, 6.03], [10.45, 3.89, 0.0], [8.97, 9.26, 3.95], [5.34, 7.06, 7.45], [2.66, 8.8, 0.56], [0.36, 9.97, 2.41], [6.27, 6.82, 10.05], [1.27, 6.23, 9.5], [4.43, 4.51, 0.95], [10.47, 2.6, 7.45], [9.71, 7.44, 6.52], [5.42, 4.04, 8.74], [5.66, 3.4, 3.52], [10.17, 1.4, 4.84], [8.42, 9.34, 0.78], [5.94, 9.23, 4.09], [1.55, 5.23, 2.07]], "Ge": [[2.85, 7.83, 5.65], [9.24, 1.74, 1.7], [4.6, 2.16, 6.18], [8.44, 4.29, 5.52], [8.12, 4.46, 8.79], [3.45, 0.07, 8.53], [4.92, 1.11, 1.96], [9.25, 0.15, 7.28], [0.76, 5.72, 4.96], [8.94, 7.4, 9.0], [6.26, 10.23, 6.98], [2.57, 3.38, 8.96], [1.9, 1.26, 0.46], [2.31, 3.16, 4.2], [6.49, 6.21, 4.44]], "O": [[10.17, 9.11, 7.52], [4.12, 3.76, 9.92], [5.52, 5.96, 0.88], [3.05, 1.53, 9.45], [6.06, 1.18, 5.93], [9.8, 3.07, 5.75], [3.67, 7.53, 7.1], [9.41, 8.99, 2.2], [8.6, 0.72, 5.68], [1.81, 9.12, 2.16], [3.95, 8.18, 1.64], [6.14, 1.69, 3.17], [1.33, 10.23, 10.35], [1.73, 7.84, 9.93], [1.38, 2.9, 10.42], [6.89, 3.5, 9.5], [6.09, 7.6, 3.38], [0.66, 6.07, 3.29], [4.82, 3.11, 1.91], [6.94, 8.48, 0.35], [8.06, 5.49, 4.25], [8.98, 1.86, 3.45], [7.69, 10.05, 7.89], [5.69, 0.39, 0.62], [4.57, 3.32, 7.41], [10.43, 10.29, 4.06], [5.76, 8.12, 8.85], [9.49, 1.47, 8.4], [2.29, 5.1, 8.79], [3.11, 1.02, 1.71], [3.24, 5.56, 1.77], [9.53, 8.72, 10.0], [3.52, 7.41, 4.04], [5.87, 6.25, 6.0], [7.68, 4.37, 7.11], [5.61, 5.75, 8.66], [0.43, 1.1, 1.7], [7.08, 3.2, 4.77], [9.02, 8.04, 5.08], [9.87, 5.58, 5.98], [3.79, 9.53, 9.94], [5.38, 5.18, 3.46], [8.17, 7.32, 7.48], [0.67, 5.41, 0.49], [9.25, 3.33, 1.07], [4.62, 10.15, 3.31], [5.25, 0.12, 8.38], [10.49, 6.76, 8.43], [7.41, 10.09, 3.82], [1.73, 3.56, 2.64], [9.83, 4.0, 8.86], [1.19, 7.21, 5.85], [0.33, 0.87, 6.47], [1.64, 2.82, 7.62], [2.52, 9.48, 4.99], [3.47, 0.93, 6.69], [1.6, 1.64, 4.64], [8.04, 6.04, 9.83], [8.4, 0.55, 0.82], [5.73, 9.02, 5.86], [2.03, 4.53, 5.26], [2.05, 9.83, 7.77], [4.12, 2.87, 4.6]]}}, "density": {"method": "The volume that VASP's r²SCAN+rVV10 gave after the learned potential's quench.", "known_error": "It was 4% from the measured density (root mean square) in 45 oxide glasses and dense films.", "g_per_cm3": 3.83}, "thermal_conductivity": {"method": "Calculated by the harmonic theory of Allen and Feldman, in r²SCAN+rVV10 without spin, by our plane-wave PAW DFT code. That relaxed the cell's atoms again at its volume, to 0.003 eV/Å, and found its force constants by perturbation theory, at 500 eV and Γ. They were interpolated to 4×4×4 wavevectors, with the long-ranged forces of the Born charges. A mode's diffusivity sums its couplings to the others by the heat flux, and we gave that sum's delta function a Gaussian's standard deviation of 1.4 meV, which is four spacings of the lower half of the modes. The modes have Bose–Einstein statistics, and the structure is frozen at every temperature. Anharmonicity, the long free paths of sound waves, any electrons' heat and a film's interfaces are left out.", "known_error": "It usually reads low, and it failed its check on films. For about 55 bulk oxide glasses at room temperature, it gave a median 0.8 of the measured value, and 0.65 to 1.1 for eight in ten. About a quarter of those were measured as diffusivities, which we multiplied by our own heat capacities. For 19 oxide and nitride films the median was 0.8 too, but that range was 0.5 to 1.6, and it predicted the changes between one laboratory's films no better than assuming none. In–Zn and In–Ga–Zn oxides read 0.45 to 0.75, and no oxide of Hf or Zr could be checked. Other temperatures are nearly unchecked, and the cold values can be much lower still, as Si₃N₄'s was at 100 K.", "at_300_k_w_per_m_k": 1.0, "along_x_y_and_z_at_300_k_w_per_m_k": [0.99, 1.02, 0.996], "by_temperature_w_per_m_k": {"100 K": 0.458, "150 K": 0.663, "200 K": 0.813, "250 K": 0.922, "300 K": 1.0, "400 K": 1.11, "500 K": 1.17, "600 K": 1.2}}, "dielectric_response": {"method": "Perturbation theory in r²SCAN+rVV10 by our DFT code, on a shifted 2×2×2 mesh, with the ions' part from the harmonic modes at Γ. One soft mode can dominate that part in a cell.", "known_error": "These weren't themselves checked against measurements. In 356 oxide cells both constants were a median 2% above those of a method in VASP, whose static constant erred by about 25% against measured oxides. That one was 1.6 to 1.8 times too high for five of nine films with much La or Zr, and only 0.4 to 0.6 of the four highest measured constants, those of Nb₂O₅, SrTa₂O₆, LaLuO₃ and a bismuth borate.", "electronic_dielectric_constant": 2.98, "static_dielectric_constant": 8.42, "mean_born_charges_e": {"Al": 2.85, "Ge": 3.4, "O": -1.8}}, "run_times": ["r²SCAN+rVV10 relaxation, perturbation theory with a field and Allen–Feldman sums in our DFT code (100 atoms): 425 s on 16 vCPUs (AMD EPYC)."]}